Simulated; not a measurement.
{"formula": "Ba3V4O13", "space_group": "C2/c", "property": "the electronic and static permittivities, Born charges and optical vibrations at Γ", "method": {"name": "the dielectric response, starting from the crystal as relaxed in revPBE", "program": "our DFT code", "run_in": "revPBE", "as_run": ["Our DFT code calculated the response to a field and the vibrations at Γ by perturbation theory in revPBE, for the relaxed crystal."], "by_quantity": ["birefringence: revPBE, of the electrons alone, at long wavelengths; in size", "refractive index: revPBE, of the electrons alone, at long wavelengths"], "in_general": "Perturbation theory gives the electronic permittivity and, except in most magnets, the Born charges. Where it can't take the ground state's functional, another stands in. Harmonic vibrations give the ions' part. Against measurements, r²SCAN's electronic permittivity was typically 5% off (HSE06's 2%), at worst 31% high or 66% low, and the top frequency 3%. Across 120 crystals, r²SCAN's static permittivity was typically 4% off below 20, and 21% above. Our DFT code gives the electrons' response and force constants. A repeat uses VASP. Our own scripts take slopes where runs give only forces or Berry phases, impose symmetry and sum rules, find the modes, and apply Gonze and Lee's formulas."}, "notes": ["Our DFT code calculated the response to a field and the vibrations at Γ by perturbation theory in revPBE, for the relaxed crystal."], "structure": {"cell": {"a": 15.839, "b": 9.374, "c": 10.5, "beta": 108.48}, "sites": [["Ba", "4e", 0, 0.0919, 0.25], ["Ba", "8f", 0.2029, 0.1961, 0.6882], ["V", "8f", 0.0848, 0.1976, -0.0147], ["V", "8f", 0.1079, 0.4712, 0.3529], ["O", "4e", 0, 0.4042, 0.25], ["O", "8f", 0.0236, 0.1551, 0.5453], ["O", "8f", 0.0951, 0.3895, -0.0422], ["O", "8f", 0.1257, 0.1024, 0.879], ["O", "8f", 0.1402, 0.1591, 0.149], ["O", "8f", 0.1642, 0.332, 0.4394], ["O", "8f", 0.1667, 0.4711, 0.7566]], "relaxed_in": "revPBE", "starting_structure": "a measured one from the Crystallography Open Database"}, "values": {"electronic_permittivity": 3.29, "static_permittivity": 11.9, "refractive_index": 1.815, "birefringence": 0.042, "lowest_optical_vibration_at_Γ_in_cm⁻¹": 32, "highest_vibration_at_Γ_without_the_longitudinal_shift_in_cm⁻¹": 919, "highest_vibration_at_Γ_with_the_longitudinal_shift_in_cm⁻¹": 939}, "notes_on_the_results": {"notes": ["Electronic permittivity ε∞, with the ions held: 3.37 along b, and from 3.22 to 3.30 in the plane of a and c, with a mean of 3.29. Well below the gap and above the vibrations, the mean gives a refractive index of 1.815, and the birefringence is 0.042.", "Born charges in e, as means over directions, with their range over an element's sites: Ba +2.76 to +3.04, V +3.25 to +3.58, O −2.04 to −1.47.", "Static permittivity, with the ions free and the cell held: 12.8 along b, and from 10.4 to 12.6 in the plane of a and c, with a mean of 11.9. Of the 8.63 that the ions add to the mean, 1.08 comes from the vibration at 120 cm⁻¹ (kinetic energy 49% O, 38% Ba and 13% V), 0.98 from that at 96 cm⁻¹ (56% O, 25% Ba and 19% V) and 0.70 from that at 38 cm⁻¹ (49% Ba, 29% O and 22% V). The polar vibrations' mean frequency, weighted by what each adds and taken over inverse squares, is 74 cm⁻¹.", "Optical vibrations at Γ, without the longitudinal shift, run from 32 to 919 cm⁻¹, and number 117. The lowest one's kinetic energy is 44% Ba, 36% O and 20% V, and the highest one's 83% O and 17% V. With the field that a long polar wave brings, the highest frequency in any direction is 939 cm⁻¹, and that vibration's kinetic energy is 77% O and 22% V."]}, "run_times": {"this_calculation": ["Our DFT code, revPBE DFPT Γ-point phonons, permittivity and Born charges with their ground state (40 atoms, 24 k-points, further k-points of its own for the field's response): 2.8 min on 16 vCPUs (Intel Xeon)."]}}